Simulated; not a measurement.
{"formula": "SrNi4Zn8", "space_group": "I4/mmm", "property": "vacancy", "of": {"defect": "Zn vacancy", "site": ["Zn", "8i", 0.3437, 0, 0], "charge": 0}, "method": {"name": "r²SCAN supercell, relaxed in a fixed cell", "program": "dft", "known_error": "In 25 pure metals the vacancy's energy was 0.3 eV from the measured one on average and up to 1.1 eV off; no alloy or metallic compound was checked, and of magnetic compounds only two oxides, whose O vacancies were 0.3 and 0.9 eV too high."}, "notes": ["It is in a supercell of 52 atoms that repeats every 10.0 Å.", "In the compound the chemical potential of Zn is at most its element's, and wherever it is lower, the vacancy costs less by as much.", "An element's sites are numbered in the order in which the structure lists them."], "structure": {"cell": {"a": 8.599, "c": 5.01}, "sites": [["Sr", "2a", 0, 0, 0], ["Ni", "8f", 0.25, 0.25, 0.25], ["Zn", "8i", 0.3437, 0, 0], ["Zn", "8j", 0.2666, 0.5, 0]], "relaxed_in": "r²SCAN", "starting_structure": "a calculated one from the Alexandria database"}, "values": {"formation_energy_with_its_atom_put_in_its_element_eV": 0.95, "the_same_with_no_atom_moved_eV": 1.22, "element_as": "hcp Zn (space group P6_3/mmc)", "change_of_net_moment_muB": 0.0}, "ground_state": {"method": "r²SCAN", "program": "dft", "energy_above_hull_meV_per_atom": 39, "magnetic_order": "none"}, "notes_on_the_results": {"notes": ["Of the sites that DFT relaxed, the cheapest is Zn1. The energy with no atom moved is rough, since it adds the gain by relaxing as found on the relaxation's coarser k-points.", "Relaxing moves the nearest atoms: 4 Ni by 0.09 Å outwards; 5 Zn by between 0.11 Å inwards and 0.03 Å outwards; 1 Sr by 0.40 Å inwards.", "The final run's finer k-points lowered the vacancy's energy by 0.10 eV, which is included. A learned potential (PET-OMat) gave DFT its first guesses, and found no other low minimum by pushing the atoms around this vacancy. From the undistorted crystal, DFT reached the same energy. Also relaxed: Zn2, 0.43 eV higher (its largest move is Sr's 0.23 Å). That comparison is only on the relaxation's coarser k-points."]}, "run_times": {"this_property": ["The learned potential PET-OMat, relaxations of a supercell with a vacancy (51 atoms, 2 defect positions): 42 s on 16 vCPUs (AMD EPYC).", "r²SCAN relaxation in a fixed cell, 4 runs (3×3×3 k-mesh): from 39 s (52 atoms, 4 steps) to 45 s (51 atoms, 5 steps) on 16 vCPUs (AMD EPYC), summing to 2.8 min.", "r²SCAN single point, 9 runs (51 atoms): from 28 s (3×3×3 k-mesh) to 1.8 min (192 k-points) on 16 vCPUs (AMD EPYC), summing to 8.6 min.", "r²SCAN single point, 2 runs (13 atoms): 8 s (108 k-points) and 23 s (768 k-points) on 4 vCPUs (AMD EPYC).", "Together these used 3.3 vCPU-hours.", "Its runs, timed or not, include those on the perfect crystal, but not any shared ones behind its element's energy."]}}